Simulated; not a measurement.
{"formula": "CaFePuO6", "space_group": "P-31c", "property": "orbital make-up of the electronic states", "method": {"name": "r²SCAN+U (U = 2.5 eV on Fe and 1 eV on Pu), with Löwdin's projections of the states", "program": "dft", "known_error": "We haven't tested it with a U on an f shell, and without a U another choice of orbitals often changes a share by 10 to 60% of itself, and typically moves a centre by 0.1 eV, or by 0.3 for an early metal's d and 0.7 for a metal's p."}, "notes": ["The DFT code projects the states on free atoms' orbitals, made orthogonal by Löwdin's method, and our own script averages over energy, so counts and shares are approximate.", "A shell's centre is the mean energy of the middle 80% of its filled states, over all its element's atoms, and its marks are the means around their 10% and 90% points. Its count includes its share of the bonds, so a formally empty shell has one too.", "What a shell has below the lowest energy that is counted, as in the 2s bands of N, O and F, is left out, so its count can be short.", "Energies are from the valence-band top, and states are counted down to −12 eV. A shell may have gaps between its marks, so its centre is a mean and needn't be a level. Weight in a distant band can pull a mark far out, and the centre too.", "The U lowers the filled states of the shell that it acts on and raises the empty ones, so these figures depend on its size.", "In reality the 5f states of Pu are much changed by spin–orbit coupling and by correlation, which are left out, so their figures are only a rough guide.", "The shares of the highest filled and the lowest empty state are means over any states that are degenerate with them. Those within 0.3 eV can differ, since a flatter band nearby can outweigh that state.", "The rest of the states lies in shells that aren't named, such as most elements' outer s, or in no orbital, as between the atoms. Most metals' empty p shells aren't projected on, so their neighbours' counts and shares take in part of that weight.", "The empty d shell of Ca is projected on for the shares, and not for the counts.", "The d shells of Ca and Pu are wide enough to take in part of the neighbours' states, so their weight in the filled states can be too high.", "The remaining notes are on the crystal's structure and ground state.", "In our tests on oxides, the gap in r²SCAN with a U missed measured ones by 0.5 eV on average, and was about as often too wide as too narrow.", "With spin–orbit coupling a gap in r²SCAN+U is usually too narrow, so it needn't be nearer the real one than the gap without.", "r²SCAN+U can choose the wrong magnetic order, or give one to a crystal that really has none."], "caution": "The crystal's structure or ground state is in some doubt; see the notes after the results.", "structure": {"cell": {"a": 5.303, "c": 9.963}, "sites": [["Ca", "2b", 0, 0, 0], ["Fe", "2c", "1/3", "2/3", 0.25], ["Pu", "2d", "2/3", "1/3", 0.25], ["O", "12i", 0.0038, 0.3632, 0.6417]], "relaxed_in": "r²SCAN+U (U = 2.5 eV on Fe and 1 eV on Pu)", "starting_structure": "a calculated one from the Alexandria database"}, "values": {"filled_shells": {"Fe 3d": {"electrons_per_atom": 5.6, "centre_eV": -5.6, "lower_mark_eV": -6.5, "upper_mark_eV": -1.7}, "Pu 6d": {"electrons_per_atom": 1.6, "centre_eV": -3.79, "lower_mark_eV": -5.1, "upper_mark_eV": -2.2}, "Pu 5f": {"electrons_per_atom": 4.7, "centre_eV": -2.14, "lower_mark_eV": -3.5, "upper_mark_eV": -0.9}, "O 2p": {"electrons_per_atom": 4.7, "centre_eV": -2.44, "lower_mark_eV": -4.4, "upper_mark_eV": -0.6}}, "shares_within_0.3_eV_of_the_valence_band_top_percent": {"O 2p": 75, "Fe 3d": 14, "Pu 5f": 5, "Ca 3d": 1, "Pu 6d": 1, "the rest": 4}, "shares_within_0.3_eV_of_the_conduction_band_bottom_percent": {"Pu 5f": 75, "O 2p": 17, "Fe 3d": 4, "Ca 3d": 1, "the rest": 3}, "shares_of_the_highest_filled_state_percent": {"O 2p": 78, "Fe 3d": 15, "Pu 5f": 3, "Pu 6d": 1, "the rest": 4}, "shares_of_the_lowest_empty_state_percent": {"Pu 5f": 82, "O 2p": 12, "Ca 3d": 1, "the rest": 5}, "other_spins_edge_below_the_valence_band_top_eV": 0.32, "other_spins_edge_above_the_conduction_band_bottom_eV": 0.21, "top_and_bottom_have_opposite_spins": false}, "ground_state": {"method": "r²SCAN+U", "program": "dft", "energy_above_hull_meV_per_atom": 104, "magnetic_order": "ferromagnetic", "kind_of_order_is_decided_in_this_method": false}, "notes_on_the_results": {"notes": ["The remaining notes are on the crystal's structure and ground state.", "The ground state's moments on plutonium are the spins alone, without the orbital moments that spin–orbit coupling brings. The real moments on plutonium, and their order, may be quite different, or they may vanish.", "The magnetic order is undecided, since the lowest states are too close to rank with confidence.", "The electrons with a U may settle in several states, and this is the lowest that a search found in this cell."]}, "run_times": {"this_property": ["r²SCAN+U single point with density of states, 2 runs (18 atoms, 108 k-points, 864-point k-mesh for the density of states, spin-polarised): 32 to 59 s each on 16 vCPUs.", "Of these, the runs added for the analysis of the shells (methods run: r²SCAN+U) used 8.5 vCPU-minutes.", "Of these, the runs added for the analysis of the band edges (methods run: r²SCAN+U) used 16 vCPU-minutes.", "A calculation may also rest on runs that weren't added for it."]}}